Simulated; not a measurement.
{"material": "amorphous Al₅₃B₃₉Li₈ oxide", "family": "silicate glasses and oxynitrides", "design": {"base": "Al", "second": "B", "second_percent": 39, "third": "Li", "third_percent": 8, "fourth": null, "fourth_percent": 0, "nitrogen": 0}, "nominal_atomic_percent": {"Al": 21.9, "B": 16.12, "Li": 3.31, "O": 58.68}, "method": "One cell of this glass, which learned potentials quenched from the melt and DFT then relaxed. One cell's values scatter about the glass's. Springs kept the hot anions from pairing. So fast a quench leaves more disorder than a real glass has, and the composition may really crystallise or unmix. VASP then calculated the cells in r²SCAN+rVV10 at one k-point, without spin. A cell counts as relaxed if no force is over 0.15 eV/Å. A learned potential proposes how the ions follow a strain or a field, and directions in which it slides are pinned. That can leave one cell's modulus a fifth too high. The moduli are Voigt's averages, an upper bound. Neighbours are counted within 1.32 times the cation's usual distance to its three nearest anions, and their means are over the cations. The mean bond length averages each kind of bond's median. The formation energy is from the elements' crystals and molecules, whose runs had their own cutoff and k-meshes, with no correction. The electrons' responses are plain r²SCAN's. The spectrum is of independent electrons on a finer mesh, with the empty bands raised by HSE06's shift. Tauc's line is fitted where α is 30,000 to 200,000 per cm, and no gap is given where it ends well below the cells' lowest transitions. The index is at 633 nm, from ε∞ in a finite field, with that spectrum's dispersion.", "check_against_measurements": {"summary": "Against measurements on dense films and bulk glasses of oxides and oxynitrides, this method's mean error, and its root-mean-square error in a change, were: density 1% low and 5% (45 cases); Young's modulus 18% low and 21% (29 cases); index 1% high and 3% (34 cases); dielectric constant κ 3% low and 37% (76 cases); Tauc gap 13% low and 23% (31 cases, and 1 with no value). Over amorphous materials of all sorts, they were 1% high and 2% for 50 bond lengths, and 1% high and 13% for 53 coordination numbers. No formation energy or thermal conductivity was compared.", "properties": {"density": {"bar": "met", "least_change_taken_as_resolved": "12%"}, "Young's modulus": {"bar": "missed, with an error in a change of 21% (23% among films), against a bar of 11% and 64% for predicting no change", "least_change_taken_as_resolved": "26%"}, "refractive index": {"bar": "missed, with an error in a change of 4.1% among films, against a bar of 3.5% and 19% for predicting no change", "least_change_taken_as_resolved": "7%"}, "dielectric constant κ": {"bar": "missed, with an error in a change of 37% (45% among films), against a bar of 15% and 90% for predicting no change", "least_change_taken_as_resolved": "57%"}, "Tauc gap": {"bar": "missed, with an error in a change of 23%, against a bar of 9% and 39% for predicting no change", "least_change_taken_as_resolved": "26%"}, "mean bond length": {"bar": "missed, with an error in a change of 2.7% among films, against a bar of 2% and 22% for predicting no change", "least_change_taken_as_resolved": "4%"}, "mean coordination number": {"bar": "missed, with an error in a change of 13% (15% among films), against a bar of 10% and 69% for predicting no change", "least_change_taken_as_resolved": "17%"}}}, "atoms_in_the_cell": {"Al": 22, "B": 16, "Li": 4, "O": 59}, "density_g_per_cm3": 2.673, "youngs_modulus_gpa": 98.811, "mean_coordination": 3.976, "mean_bond_length_angstrom": 1.7, "formation_energy_ev_per_atom": -2.892, "static_dielectric_constant": 6.42, "refractive_index": 1.605, "tauc_gap_ev": 6.525, "bulk_modulus_gpa": 66.531, "shear_modulus_gpa": 39.447, "electronic_dielectric_constant": 2.542, "hse06_gap_between_levels_at_gamma_ev": 5.793, "failures": [], "structure_from_the_learned_potential": {"cubic_cell_side_angstrom": 10.281, "positions_angstrom": {"Al": [[0.243, 0.421, 0.9], [6.925, 10.088, 4.468], [3.778, 2.986, 1.878], [9.961, 9.999, 8.252], [8.601, 4.725, 4.078], [9.725, 0.052, 4.788], [2.769, 8.374, 1.86], [5.805, 8.166, 0.509], [0.988, 5.553, 5.588], [5.66, 5.074, 10.21], [7.92, 7.652, 3.389], [7.25, 8.529, 8.222], [3.874, 6.678, 5.078], [6.437, 0.966, 1.5], [0.608, 3.428, 2.027], [7.71, 3.64, 1.675], [1.581, 1.93, 9.389], [8.487, 6.519, 0.683], [5.391, 4.855, 3.049], [4.907, 7.011, 7.963], [2.888, 3.58, 4.474], [0.522, 6.365, 2.748]], "B": [[3.889, 1.205, 0.277], [2.97, 2.391, 6.96], [8.273, 3.666, 6.834], [0.537, 8.265, 6.33], [8.617, 1.408, 6.408], [7.383, 5.812, 7.935], [4.788, 2.935, 8.326], [2.244, 9.112, 4.904], [5.528, 10.031, 6.518], [3.453, 6.933, 9.912], [5.486, 7.774, 2.946], [0.66, 5.398, 0.054], [8.079, 9.384, 0.134], [4.113, 0.607, 8.256], [1.006, 4.252, 8.241], [1.562, 0.089, 3.049]], "Li": [[6.966, 2.308, 9.107], [6.787, 7.271, 5.674], [5.856, 2.119, 4.33], [9.914, 6.626, 7.969]], "O": [[1.786, 7.479, 2.967], [0.522, 2.185, 0.784], [5.658, 8.315, 8.944], [5.186, 1.618, 8.272], [1.46, 4.72, 9.485], [2.787, 1.329, 7.883], [0.225, 8.475, 7.618], [2.197, 3.169, 2.827], [8.274, 1.174, 5.119], [5.393, 3.639, 9.266], [9.095, 9.764, 0.991], [8.329, 9.803, 8.939], [6.712, 9.786, 0.578], [0.826, 2.927, 8.179], [4.641, 1.388, 1.435], [3.356, 6.63, 8.604], [3.02, 2.296, 0.196], [8.559, 9.134, 4.219], [8.096, 2.334, 7.28], [0.894, 5.151, 1.417], [3.937, 0.193, 9.687], [2.439, 2.469, 5.726], [7.911, 6.301, 4.467], [4.472, 3.448, 3.724], [4.797, 6.475, 3.525], [6.69, 0.905, 3.147], [3.833, 3.382, 7.424], [7.272, 2.277, 0.732], [3.0, 8.145, 5.363], [7.996, 4.594, 7.801], [6.185, 5.85, 8.585], [6.174, 8.443, 4.016], [4.717, 6.611, 0.27], [6.706, 9.263, 6.669], [2.701, 5.268, 5.073], [6.978, 4.175, 3.225], [0.745, 0.351, 9.449], [9.681, 0.594, 6.74], [6.591, 7.358, 2.047], [0.362, 7.133, 5.698], [2.528, 7.602, 0.326], [7.389, 5.095, 0.633], [5.092, 6.694, 6.286], [7.814, 7.906, 10.151], [8.692, 3.88, 5.603], [0.733, 5.097, 7.236], [0.961, 9.362, 5.482], [0.392, 0.668, 3.394], [4.838, 4.338, 1.43], [1.755, 10.013, 1.717], [4.563, 8.518, 2.055], [2.578, 9.964, 3.874], [5.58, 0.565, 5.444], [9.235, 3.667, 2.552], [0.216, 5.157, 4.046], [7.947, 6.991, 7.541], [9.87, 6.109, 9.926], [9.21, 6.964, 2.237], [4.427, 9.886, 7.327]]}}, "structure_relaxed_by_dft": {"cubic_cell_side_angstrom": 10.26, "positions_angstrom": {"Al": [[0.24, 0.428, 0.929], [6.912, 10.07, 4.468], [3.766, 2.977, 1.875], [9.958, 9.982, 8.25], [8.579, 4.701, 4.068], [9.711, 0.057, 4.774], [2.749, 8.365, 1.847], [5.784, 8.152, 0.503], [0.986, 5.543, 5.576], [5.652, 5.055, 10.184], [7.908, 7.64, 3.373], [7.245, 8.527, 8.206], [3.865, 6.667, 5.066], [6.419, 0.965, 1.496], [0.608, 3.428, 2.03], [7.694, 3.628, 1.666], [1.561, 1.927, 9.391], [8.479, 6.507, 0.67], [5.375, 4.847, 3.042], [4.899, 7.001, 7.941], [2.874, 3.569, 4.465], [0.524, 6.359, 2.753]], "B": [[3.872, 1.185, 0.286], [2.936, 2.376, 6.946], [8.264, 3.654, 6.836], [0.538, 8.253, 6.315], [8.601, 1.398, 6.412], [7.378, 5.805, 7.919], [4.778, 2.919, 8.301], [2.261, 9.115, 4.901], [5.502, 10.01, 6.497], [3.423, 6.915, 9.879], [5.465, 7.765, 2.937], [0.683, 5.393, 0.058], [8.063, 9.371, 0.14], [4.087, 0.584, 8.238], [1.012, 4.241, 8.228], [1.584, 0.118, 3.054]], "Li": [[6.962, 2.256, 9.069], [6.791, 7.245, 5.661], [5.857, 2.13, 4.323], [9.909, 6.616, 7.957]], "O": [[1.775, 7.488, 2.975], [0.516, 2.191, 0.784], [5.649, 8.303, 8.918], [5.17, 1.594, 8.245], [1.485, 4.704, 9.475], [2.762, 1.314, 7.877], [0.239, 8.463, 7.609], [2.189, 3.151, 2.823], [8.251, 1.168, 5.122], [5.388, 3.627, 9.236], [9.075, 9.748, 1.011], [8.317, 9.806, 8.924], [6.691, 9.769, 0.572], [0.81, 2.917, 8.17], [4.627, 1.376, 1.446], [3.335, 6.632, 8.563], [3.013, 2.285, 0.193], [8.547, 9.114, 4.206], [8.083, 2.324, 7.291], [0.903, 5.147, 1.429], [3.927, 0.17, 9.675], [2.401, 2.463, 5.712], [7.889, 6.279, 4.439], [4.46, 3.443, 3.723], [4.781, 6.466, 3.511], [6.693, 0.902, 3.139], [3.815, 3.365, 7.402], [7.258, 2.269, 0.719], [3.013, 8.141, 5.356], [7.996, 4.588, 7.798], [6.175, 5.842, 8.566], [6.157, 8.434, 4.008], [4.699, 6.594, 0.25], [6.694, 9.25, 6.648], [2.695, 5.262, 5.058], [6.958, 4.156, 3.216], [0.748, 0.342, 9.461], [9.671, 0.584, 6.733], [6.579, 7.353, 2.035], [0.354, 7.12, 5.684], [2.491, 7.565, 0.33], [7.378, 5.088, 0.633], [5.09, 6.664, 6.269], [7.806, 7.897, 10.12], [8.666, 3.863, 5.595], [0.741, 5.088, 7.221], [0.963, 9.347, 5.459], [0.396, 0.682, 3.38], [4.828, 4.328, 1.423], [1.772, 10.005, 1.719], [4.538, 8.504, 2.035], [2.601, 9.986, 3.885], [5.559, 0.578, 5.433], [9.213, 3.659, 2.545], [0.213, 5.142, 4.038], [7.94, 6.987, 7.521], [9.866, 6.097, 9.903], [9.197, 6.954, 2.225], [4.396, 9.841, 7.301]]}}, "run_times": ["melt and quench on the learned potential PET-MAD-S 1.6 (with VASP's single points, to correct its pressure), 6 runs (97 to 102 atoms): 5,328 to 11,191 s each on 4 vCPUs (AMD EPYC).", "r²SCAN+rVV10 relaxation in VASP, 6 runs (97 to 102 atoms): 244 to 398 s each on 16 vCPUs (AMD EPYC, Intel Xeon).", "r²SCAN response to a field in VASP, 4 runs (97 to 102 atoms): 649 to 1,079 s each on 16 vCPUs (AMD EPYC).", "r²SCAN+rVV10 force constants in VASP, 4 runs (97 to 102 atoms): 306 to 561 s each on 16 vCPUs (AMD EPYC, Intel Xeon).", "r²SCAN+rVV10 elastic constants in VASP, 6 runs (97 to 102 atoms): 533 to 837 s each on 16 vCPUs (AMD EPYC, Intel Xeon).", "HSE06 levels in VASP, 4 runs (97 to 102 atoms): 81 to 112 s each on 16 vCPUs (AMD EPYC, Intel Xeon).", "r²SCAN optical spectrum in VASP, 4 runs (97 to 102 atoms): 265 to 402 s each on 16 vCPUs (AMD EPYC, Intel Xeon)."]}